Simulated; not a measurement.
{"formula": "Na3Sc3TiS8", "space_group": "R-3m", "property": "relaxed structure and formation energy", "method": {"name": "r²SCAN", "program": "dft", "known_error": "On compounds other than oxides and halides in our tests, it missed measured formation enthalpies by 0.06 eV per atom and volumes by 1.6% on average. Its competing phases and elements may have used any of our builds. Put on one zero, their energies agreed within 0.13 meV per atom in nine of ten, but about one magnetic run in fifty ended in another state."}, "notes": ["A learned potential took the relaxation's first steps, and DFT finished it. No distortion of lower symmetry was looked for, except any that an order of spins or orbitals brings, so the crystal may be unstable against one.", "The hull is built from a list of measured and predicted phases of these elements, in the same method. Most of those were relaxed by a learned potential and then loosely by DFT, which in a few left the potential's cell as it was.", "In our tests the cohesive energies of 22 transition metals missed by 0.4 eV per atom on average, and a compound carries its elements' errors in proportion.", "A label such as S1 counts that element's sites, in the structure's order.", "The formation energy is relative to bcc Na, hcp Sc (ferromagnetic in r²SCAN, unlike the real metal; the moments lower that metal by about 40 meV per Sc atom), ω-Ti (lower in r²SCAN than its usual form) and orthorhombic S₈.", "Our list of phases has no other structure of this formula, so none was compared.", "The gap in r²SCAN is typically 20 to 30% too narrow, by our tests."], "values": {"formation_energy_eV_per_atom": -1.904, "energy_above_hull_meV_per_atom": 11, "cohesive_energy_eV_per_atom": 4.81, "band_gap_eV": 1.28, "gap_is_direct": true, "least_direct_gap_eV": 1.28, "density_g_per_cm3": 2.69, "volume_Å3_per_atom": 20.94, "magnetic_order": "none", "dimensions_of_bonding": 3, "is_polar": false, "nearest_neighbours_Å": {"Ti–S": 2.47, "Sc–S": 2.58, "Na–S": 2.84}, "neighbours": {"Na": "6 S (2 at 2.84 and 4 at 2.85 Å) [NaS₆ octahedron, angles 77 to 103°]", "Sc": "6 S at 2.58 Å [ScS₆ octahedron, angles 84 to 96°]", "Ti": "6 S at 2.47 Å [TiS₆ octahedron]", "S1": "3 Sc at 2.58 Å and 3 Na at 2.84 Å", "S2": "1 Ti at 2.47 Å, 2 Sc at 2.58 Å and 2 Na at 2.85 Å"}, "shortest_distances_of_other_pairs_Å": {"Na–Na": 3.69, "Sc–Sc": 3.69, "Sc–Ti": 3.69, "Na–Sc": 3.95, "Na–Ti": 3.95}, "lowest_mixture_of_other_formulas": [{"formula": "NaScS2", "space_group": "R-3m", "share_of_atoms": 0.8, "formation_energy_eV_per_atom": -2.018, "structure_is_from": "the Materials Project"}, {"formula": "TiS2", "space_group": "P-3m1", "share_of_atoms": 0.2, "formation_energy_eV_per_atom": -1.498, "structure_is_from": "the Materials Project"}], "energy_above_that_mixture_meV_per_atom": 11}, "structure": {"cell": {"a": 7.383, "c": 19.965}, "sites": [["Na", "9d", 0.5, 0, 0.5], ["Sc", "9e", 0.5, 0, 0], ["Ti", "3a", 0, 0, 0], ["S", "6c", 0, 0, 0.2609], ["S", "18h", 0.1597, 0.8403, 0.0696]], "relaxed_in": "r²SCAN", "before_relaxation": {"source": "a calculated one from the Alexandria database", "space_group": "R-3m", "cell": {"a": 7.394, "c": 20.197}, "sites": [["Na", "9d", 0.5, 0, 0.5], ["Sc", "9e", 0.5, 0, 0], ["Ti", "3a", 0, 0, 0], ["S", "6c", 0, 0, 0.2612], ["S", "18h", 0.1598, 0.8402, 0.0692]]}}, "notes_on_the_results": {"notes": ["Through its 6 S, Na shares edges with 4 Na, 4 Sc and 2 Ti, and corners with 6 Sc. Through its 6 S, Sc shares edges with 4 Na, 4 Sc and 2 Ti, and corners with 6 Na. Through its 6 S, Ti shares edges with 6 Na and 6 Sc.", "No moments survive from a start with parallel spins.", "The band gap is direct, at Γ."]}, "run_times": {"relaxation_and_ground_state": ["The learned potential PET-MAD, first guess at the structure, which DFT may not use (15 atoms): 11 s on 4 vCPUs (AMD EPYC).", "r²SCAN single point, 2 runs (15 atoms): 12 s (3×3×3 k-mesh, spin-polarised) and 13 s (5×5×5 k-mesh) on 4 vCPUs (Intel Xeon).", "r²SCAN relaxation (15 atoms, 3×3×3 k-mesh, 4 steps): 12 s on 4 vCPUs (Intel Xeon).", "r²SCAN single point with band energies, 2 runs (15 atoms, 3×3×3 k-mesh): 6 s (bands at 3 k-points) and 14 s (bands at 32 k-points) on 4 vCPUs (Intel Xeon).", "Together these used 4.5 vCPU-minutes."]}}